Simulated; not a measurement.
{"formula": "K2(BF4)F2", "space_group": "Cm", "property": "refractive index and optical absorption", "method": {"name": "r²SCAN by independent particles, moved to HSE06's gap, without excitons, local fields, phonons or spin–orbit coupling", "program": "dft", "known_error": "We have no test on magnets, and in our tests on 54 other crystals with direct gaps over 1.2 eV, it missed the refractive index measured below the gap by 3% on average."}, "notes": ["In a magnet one shift for all transitions is crude, and those within an ion's own shell, which colour many such crystals, are missing. Local fields, which are strong in a molecule or a molecular ion, would lower the index most along its bonds, and can halve the birefringence.", "The onsets share the error of HSE06's gap. We have no test on such magnets, and in our tests on 44 magnetic insulators of 3d metals HSE06 missed the measured gap by 0.7 eV on average.", "The remaining notes are on the crystal's structure and ground state.", "Where the moments lie on non-metals, the gap in r²SCAN can be far narrower than a hybrid functional's.", "r²SCAN can choose the wrong magnetic order, or give one to a crystal that really has none."], "caution": "The crystal's structure or ground state is in some doubt; see the notes after the results.", "values": {"refractive_index_at_long_wavelengths": 1.4, "electronic_permittivity": 1.96, "refractive_index_at_589_nm": 1.41, "refractive_index_at_589_nm_by_polarisation": {"at 9° from c": 1.35, "nearly perpendicular to the bc plane": 1.35, "along b": 1.53}, "birefringence_at_long_wavelengths": 0.161, "birefringence_at_589_nm": 0.186, "abbe_number": 42, "onset_of_direct_absorption_at_1_per_μm_eV": 4.9, "onset_above_band_gap_eV": 0.23, "onset_of_direct_absorption_at_10_per_μm_eV": 4.94, "direct_absorption_at_589_nm_per_μm": 0, "efficiency_of_an_ideal_solar_cell_0.5_μm_thick_by_direct_absorption_percent": 0.0}, "structure": {"cell": {"a": 9.607, "b": 5.478, "c": 4.99, "beta": 92.66}, "sites": [["K", "2a", 0, 0, 0], ["K", "2a", 0.3031, 0, 0.5123], ["B", "2a", 0.6186, 0, 0.5835], ["F", "2a", 0.5707, 0, 0.8417], ["F", "2a", 0.7635, 0, 0.5757], ["F", "4b", 0.0648, 0.2885, 0.4519], ["F", "4b", 0.28, 0.1775, 0.0165]], "relaxed_in": "r²SCAN", "starting_structure": "a calculated one from the Alexandria database"}, "ground_state": {"method": "r²SCAN", "program": "dft", "energy_above_hull_meV_per_atom": 41, "magnetic_order": "antiferromagnetic", "kind_of_order_is_decided_in_this_method": false}, "notes_on_the_results": {"notes": ["Every transition is moved up by 2.00 eV, which makes the least direct gap 4.69 eV, as in HSE06. The band gap in HSE06 is 4.67 eV, and without phonons nothing is absorbed between the two.", "The transition across r²SCAN's least direct gap is forbidden or nearly so: its Kane energy 2|p|²/m is under 0.01 eV. No transition at that point up to 3.0 eV higher has a mean Kane energy of 1 eV.", "Some polarisation reaches 1 per μm at 4.69 eV, and each has done so by 5.84 eV. But they don't all reach it at once until 6.98 eV.", "Up to 12 eV, the mean ε₂, smoothed by 0.1 eV, has peaks of 0.16 at 4.9 eV, 2.1 at 5.5 eV and 3.0 at 5.9 eV.", "The remaining notes are on the crystal's structure and ground state.", "The magnetic order is undecided, since the lowest states are too close to rank with confidence.", "The gap depends on the order: in r²SCAN and on the same k-points, another state, with a net moment of 1.0 μB per formula unit, has a gap that is 0.17 eV narrower."]}, "run_times": {"this_property": ["HSE06 single point with band energies (18 atoms, 36 k-points, bands at 8 k-points, spin-polarised): 32 s on 16 vCPUs (AMD EPYC).", "r²SCAN single point with independent-particle optics (18 atoms, 150 k-points, 119 bands, k·p interpolation between the k-points, spin-polarised): 2.6 min on 16 vCPUs (Intel Xeon).", "r²SCAN single point with independent-particle optics (18 atoms, 150 k-points, 1 k-point for the optics, 29 empty bands, spin-polarised): 73 s on 16 vCPUs (Intel Xeon).", "Together these used 70 vCPU-minutes."]}}